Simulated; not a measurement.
{"formula": "K2InCl5·H2O", "space_group": "Pnma", "property": "a calculation that gave no result", "of": {"calculation": "a search for hops in a learned potential", "settings": {"ion": "Cl", "by": "vacancy"}}, "method": {"name": "a search for hops in a learned potential, for the crystal as relaxed in r²SCAN", "program": "UPET 0.3.1, and the DFT code"}, "notes": ["The remaining notes are on the crystal's structure and ground state.", "The gap in r²SCAN is typically 20 to 30% too narrow, by our tests."], "structure": {"cell": {"a": 14.017, "b": 9.55, "c": 7.54}, "sites": [["K", "8d", 0.1522, 0.002, 0.1205], ["In", "4c", 0.3906, 0.25, 0.1911], ["O", "4c", 0.0223, 0.25, 0.4655], ["H", "8d", 0.0424, 0.1677, 0.5333], ["Cl", "4c", 0.2439, 0.25, 0.3782], ["Cl", "4c", 0.2935, 0.25, 0.9108], ["Cl", "4c", 0.4939, 0.25, 0.4662], ["Cl", "8d", 0.1033, 0.4876, 0.6945]], "relaxed_in": "r²SCAN", "starting_structure": "a measured one from the Crystallography Open Database"}, "ground_state": {"method": "r²SCAN", "program": "dft", "energy_above_hull_meV_per_atom": 0, "magnetic_order": "none"}, "notes_on_the_results": {"notes": ["No barrier is given for Cl by vacancies, since the search in the learned potential failed to reach the saddle of a hop that may decide the barrier, and a second search, in PET-OMat, gave no sound path either. So DFT had no sound path to calculate. The search ran in the learned potential PET-MAD, in a supercell of 88 atoms that repeats every 12.2 Å, with the crystal's lattice held. The vacancy and its saddles were then relaxed again in a cell of 264 atoms (18.6 Å), whose energies are given. The potential has no notion of charge. In PET-MAD the perfect supercell is slightly unstable: relaxed from small random shifts, its atoms end up to 0.35 Å from their sites, and its energy falls by 0.5 meV per atom, or 0.05 eV in all. The hops are those of the distorted supercell, with one of each kind standing for the rest. The vacancy is spread out, with 3 Cl atoms off their sites in place of 4, whose sites span 8.80 Å. It is 0.10 eV higher when split, with one Cl between two empty sites, Cl2 and Cl4, that lie 3.60 Å apart (that Cl has 1 In at 2.46 Å, 2 O at 3.03 to 3.16 Å, 1 H at 2.21 Å and 1 more H at 2.94 Å); and 0.30 eV higher at Cl1. A plain vacancy at Cl2 or Cl3 or Cl4 isn't stable. Energies are counted from the vacancy's lowest form. The vacancy's lowest hops are one from the spread-out form on Cl3/Cl4/Cl4/Cl4 to the split form on Cl2/Cl4, in which 5 atoms move, but not in step, by 3.51, 2.71, 1.15, 0.78 and 0.78 Å, with its saddle at 0.25 eV; one from the spread-out form on Cl3/Cl4/Cl4/Cl4 to Cl1, in which 4 atoms move, but not in step, by 3.57, 1.15, 0.78 and 0.78 Å, at 0.33 eV in the smaller cell; one from the spread-out form on Cl3/Cl4/Cl4/Cl4 to Cl1, in which 5 atoms move, but not in step, by 3.75, 3.58, 1.15, 0.78 and 0.78 Å, at 0.37 eV (0.61 in the smaller cell); one from the spread-out form on Cl3/Cl4/Cl4/Cl4 to the split form on Cl2/Cl4, in which 5 atoms move, but not in step, by 4.35, 3.51, 2.71, 1.15 and 0.78 Å, at 0.37 eV in the smaller cell; one from the spread-out form on Cl3/Cl4/Cl4/Cl4 to the split form on Cl2/Cl4, in which 5 atoms move, but not in step, by 3.60, 3.17, 1.15, 1.11 and 0.78 Å, at 0.55 eV. A saddle that is given only for the smaller cell couldn't be followed into the larger. Of 64 candidate hops, 40 were followed to a saddle. The search dropped 2 of the 64 beforehand, for lying over about 8 eV halfway or for sliding to another resting place. As the potential relaxes them, without DFT, the hops that it followed to a saddle cross the crystal along b at 0.37 eV, which is at best an upper limit. That figure doesn't count as a value. Halfway along, and roughly relaxed by the potential in the smaller cell, one hop whose saddle wasn't reached lies at 0.03 eV (though its saddle is probably over 0.19). The search broke down there, so that is no result. The search was then repeated with PET-OMat as the potential. As the potential relaxes them, without DFT, the hops that it followed to a saddle cross the crystal along b at 0.39 eV, which is at best an upper limit. That figure doesn't count as a value. Halfway along, and roughly relaxed by the potential in the smaller cell, one hop whose saddle wasn't reached lies at 0.37 eV. The search broke down there, so that is no result. Every barrier, place, length and energy here, but the perfect crystal's, comes from structures that the learned potential relaxed and DFT didn't. Fixed settings of the search for hops, unless a run says otherwise: BFGS relaxes the defect's forms to 0.015 eV/Å or for 150 steps, whichever comes first. Each hop is first relaxed halfway along, in up to 5 of the roomiest ways past the atoms in between. Only hops that may bear on a barrier, and a few more, get a band, by one of those ways. Another way gets one only if its middle lies below that band's top, so a lower way can be missed. A band starts with 5 to 9 images between its ends, and has springs of 1 eV/Å² and the improved tangent. FIRE moves it to 0.3 eV/Å or for 25 steps, and then, with its top image climbing and looser limits for the others, to 0.04 eV/Å or for 80 steps. A band that passes a resting place is split there. A top image that hasn't settled is then moved on its own, by BFGS. A hop is given up if its ends relax to other places, if over 0.12 eV/Å is left on its top image, or if an atom jumps over 2.2 Å between images. In a larger cell BFGS relaxes each form and saddle to 0.01 eV/Å or for 110 steps, with a saddle kept from moving along its unstable mode, or along its band if none is found. It counts as lost there if its fastest atom's distance to one of its 4 nearest neighbours changes by over 0.3 Å. Any band still running 120 minutes into the search is stopped, and so is any relaxation at 180 minutes. Fixed settings of the denser bands in PET-MAD: up to 12 hops that still have no saddle, and may decide the easiest path or the barrier that was asked for, get such bands from two starts, and keep the lower. Those have 7 to 35 images between their ends, whatever number the run has set, and springs of 5 eV/Å². FIRE moves them whole for up to 250 steps, and only then do their top images climb, by BFGS. They are given up 220 minutes into the search, and in this potential the search's other two limits on time are 180 minutes longer than usual. Within one search, any second potential only recalculates the energies, with no atom moved, and its figures aren't given here."]}, "run_times": {"this_calculation": ["The learned potential PET-MAD, relaxations and nudged elastic bands for a vacancy's hops, then single points of the smaller cell in PET-OMat (87 atoms, at least 40 paths, minima and saddles relaxed again with 263 atoms): 4.8 h on 16 vCPUs (AMD EPYC).", "The learned potential PET-OMat, relaxations and nudged elastic bands for a vacancy's hops, then single points of the smaller cell in PET-MAD (87 atoms, at least 61 paths, minima and saddles relaxed again with 263 atoms): 5.4 h on 16 vCPUs (AMD EPYC).", "Together these used 163 vCPU-hours."]}}